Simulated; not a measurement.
{"formula": "La3NiGe3", "space_group": "C2/m", "property": "relaxed structure and formation energy", "method": {"name": "r²SCAN", "program": "dft", "known_error": "On alloys and other crystals with few anions or none in our tests, it missed measured formation enthalpies by 0.05 eV per atom and volumes by 1.5% on average. Its competing phases and elements may have used any of our builds. Put on one zero, their energies agreed within 0.13 meV per atom in nine of ten, but about one magnetic run in fifty ended in another state."}, "notes": ["A learned potential took the relaxation's first steps, and DFT finished it. No distortion of lower symmetry was looked for, except any that an order of spins or orbitals brings, so the crystal may be unstable against one.", "The hull is built from a list of measured and predicted phases of these elements, in the same method. Most of those were relaxed by a learned potential and then loosely by DFT, which in a few left the potential's cell as it was.", "In our tests the cohesive energies of 22 transition metals missed by 0.4 eV per atom on average, and a compound carries its elements' errors in proportion.", "The states at the Fermi level are averaged over about 0.1 eV.", "A label such as La1 counts that element's sites, in the structure's order.", "The formation energy is relative to double hcp La, ferromagnetic fcc Ni and diamond Ge.", "Our list of phases has no other structure of this formula, so none was compared.", "r²SCAN can give a metal moments that are too large, or that the real one lacks, and can choose the wrong order."], "caution": "Some of these results are doubtful; see the notes after them.", "values": {"formation_energy_eV_per_atom": -0.836, "energy_above_hull_meV_per_atom": 55, "cohesive_energy_eV_per_atom": 4.85, "band_gap_eV": 0.0, "states_at_fermi_level_per_eV_per_atom": 0.5, "unenhanced_sommerfeld_coefficient_mJ_per_K2_per_mol_of_atoms": 1.17, "density_g_per_cm3": 6.81, "volume_Å3_per_atom": 24.14, "magnetic_order": "ferromagnetic", "kind_of_order_is_decided_in_this_method": false, "net_moment_μB_per_formula_unit": 1.06, "dimensions_of_bonding": 3, "is_polar": false, "nearest_neighbours_Å": {"Ni–Ge": 2.47, "Ge–Ge": 2.66, "La–Ge": 3.06}, "neighbours": {"La1": "7 Ge (5 at 3.12 to 3.17 and 2 at 3.56 Å), 4 Ni (2 at 3.20 and 2 at 3.34 Å) and 4 La (1 at 3.51 and 3 at 3.88 Å)", "La2": "7 Ge (2 at 3.15, 2 at 3.23 and 3 at 3.26 Å) and 6 La (2 at 3.86, 2 at 3.90 and 2 at 3.95 Å)", "La3": "6 Ge (1 at 3.06, 4 at 3.17 and 1 at 3.38 Å), 2 Ni at 3.19 Å and 6 La (1 at 3.86, 3 at 3.88 and 2 at 3.90 Å)", "Ni": "4 Ge (2 at 2.47, 1 at 2.49 and 1 at 2.54 Å) and 6 La (2 at 3.19, 2 at 3.20 and 2 at 3.34 Å)", "Ge1": "3 Ni (2 at 2.47 and 1 at 2.54 Å), 6 La (4 at 3.06 to 3.17 and 2 at 3.56 Å) and 2 Ge at 3.30 Å", "Ge2": "2 Ge at 2.66 and 2.67 Å (108° apart) and 7 La (2 at 3.15, 2 at 3.17 and 3 at 3.26 Å)", "Ge3": "1 Ni at 2.49 Å, 1 Ge at 2.67 Å (Ni–Ge–Ge 113°) and 7 La at 3.14 to 3.38 Å"}, "shortest_distances_of_other_pairs_Å": {"Ni–Ni": 3.76}, "lowest_mixture_of_other_formulas": [{"formula": "La3Ni2Ge4", "space_group": "C2/m", "share_of_atoms": 0.514, "formation_energy_eV_per_atom": -0.847, "structure_is_from": "Alexandria"}, {"formula": "La4Ge3", "space_group": "I-43d", "share_of_atoms": 0.4, "formation_energy_eV_per_atom": -0.974, "structure_is_by_analogy": true}, {"formula": "LaNiGe", "space_group": "I4_1md", "share_of_atoms": 0.086, "formation_energy_eV_per_atom": -0.765, "structure_is_by_analogy": true}], "energy_above_that_mixture_meV_per_atom": 55}, "structure": {"cell": {"a": 11.362, "b": 4.372, "c": 14.528, "beta": 110.47}, "sites": [["La", "4i", 0.031, 0, 0.3897], ["La", "4i", 0.1052, 0, 0.9205], ["La", "4i", 0.2487, 0, 0.2346], ["Ni", "4i", 0.2621, 0, 0.6081], ["Ge", "4i", 0.3287, 0, 0.4587], ["Ge", "4i", 0.3935, 0, 0.9232], ["Ge", "4i", 0.4514, 0, 0.7603]], "relaxed_in": "r²SCAN", "before_relaxation": {"source": "a calculated one from the Alexandria database", "space_group": "C2/m", "cell": {"a": 11.311, "b": 4.396, "c": 14.575, "beta": 110.55}, "sites": [["La", "4i", 0.0317, 0, 0.388], ["La", "4i", 0.1034, 0, 0.921], ["La", "4i", 0.2492, 0, 0.2342], ["Ni", "4i", 0.2587, 0, 0.6082], ["Ge", "4i", 0.334, 0, 0.4591], ["Ge", "4i", 0.3898, 0, 0.9235], ["Ge", "4i", 0.4522, 0, 0.7615]]}}, "notes_on_the_results": {"notes": ["The relaxed crystal is itself among the listed phases, one from Alexandria.", "The magnetic order is undecided, since the lowest states are too close to rank with confidence."]}, "run_times": {"relaxation_and_ground_state": ["The learned potential PET-OMat, first guess at the structure, which DFT may not use (14 atoms): 10 s on 4 vCPUs (Intel Xeon).", "r²SCAN single point (14 atoms, 36 k-points, spin-polarised): 35 s on 4 vCPUs (AMD EPYC).", "r²SCAN single point, 19 runs: from 10 s (14 atoms, 144 k-points, light settings) to 2.8 min (28 atoms, 192 k-points, spin-polarised) on 16 vCPUs, summing to 17 min.", "r²SCAN relaxation (14 atoms, 120 k-points, spin-polarised, 6 steps): 53 s on 16 vCPUs (AMD EPYC).", "r²SCAN single point with band energies (14 atoms, 384 k-points, bands at 232 k-points, spin-polarised): 4.2 min on 16 vCPUs (Intel Xeon).", "Together these used 6.0 vCPU-hours."]}}